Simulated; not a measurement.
{"material": "amorphous Y₀.₉Ge₀.₁O₁.₅₅ on SiGe₃", "family": "amorphous insulators on silicon, germanium and other cubic channels", "design": {"channel": "SiGe3", "host": "Y", "guest": "Ge", "share": 0.1, "nitrogen": 0}, "what": "one periodic stack of amorphous Y₀.₉Ge₀.₁O₁.₅₅ and SiGe₃(001), with two interfaces", "formula": "Y42Ge69O89Si24", "method": "A stack is periodic, with two abrupt interfaces on SiGe₃(001), and has no native oxide, interlayer, hydrogen or fixed charge. The insulator has just enough extra anions to take the electrons of the faces' cut bonds. The channel is an unstrained, ordered cell of eight atoms, and not a random alloy. The insulator was melted and quenched between the faces by the learned potential PET-MAD, with every mass set to 25 u, under restraints that keep the channel whole, its back bonds free of anions, the anions apart and the film unpolarised. Then r²SCAN relaxed it for up to about eight steps at one k-point, with the channel's inner planes held, and lined up the two sides by the potentials at their atoms. The insulator's edges are medians over 6 cells of the glass alone, which PET-MAD quenched and r²SCAN relaxed. They are from PBE0 with 1/ε∞ of exact exchange, in one snapshot of PET-MAD's zero-point and 300 K vibrations. The channel's edges are HSE06's at r²SCAN's lattice, with the valence edge raised as spin–orbit coupling raises r²SCAN's. The code is our DFT code, but for the channel's lattice and spin–orbit shift and the glass's ε∞, which are VASP's.", "check_against_measurements": {"summary": "This method failed its check, against internal photoemission from one group on 12 channels and photoemission from seven groups on silicon. Between channels, a change in the insulator's conduction edge over the channel's valence edge was 0.68 eV off (root mean square), where 0.5 was allowed and predicting no change gives 0.70. A change of insulator was 0.69 eV off for electrons, against 0.64, and 0.87 for holes, against 0.92. Without silica, both were about twice as far off as predicting no change. Against internal photoemission, the conduction edges of insulators other than silica lay 0.5 eV too low on silicon, on average, and 0.5 eV too high on germanium. Barriers for holes were 0.7 eV too high on average, and Al₂O₃'s and HfO₂'s on silicon 0.9 to 2.3 eV too high. Nine of the alloy channels weren't compared, SiGe among them. The channel's gap, which the barrier for electrons subtracts, is unchecked, as are the density, the permittivity and the bonds.", "properties": {}}, "caveats": ["The potential feels no long-range field, and it sets where the ions near the interface end up, and so the interface's dipole. Melting eight pairs again in r²SCAN moved their mean barriers by up to 0.7 eV, and the standard errors leave that out.", "A stack has a gap if r²SCAN gives it over 0.3 eV at its one k-point. The others are averaged in, and the mean is unsound if they are the majority.", "By our own rule, a cell is partly crystallised if its cations' strongest Bragg peak is over half a perfect crystal's. Glassy ones have 0.15 to 0.4 of it, and some lie between.", "The hybrid's gaps of these glasses can miss those of real films by about 2 eV either way. Silica's is 9.9 eV against a measured 8.9 (Afanas'ev and Stesmans, 2000)."], "this_stack": {"electron_barrier_ev": 2.171, "hole_barrier_ev": 2.68, "r2scan_gap_at_one_k_point_ev": 1.161}, "mean_of_all_stacks": {"electron_barrier_ev": 1.948, "hole_barrier_ev": 2.901, "percent_with_a_gap": 100.0}, "partly_crystallised": false, "strongest_bragg_peak_of_the_cations": 0.373, "mean_atom_of_the_channel_faces": {"bonds_to_insulator_anions": 2.0, "bonds_to_insulator_cations": 0.0, "bonds_along_the_face": 0.0, "share_with_under_four_bonds": 0.0}, "largest_force_left_ev_angstrom": 0.26, "quench_ps": 13.8, "structure_from_learned_potential": {"lattice_angstrom": [[11.229, 0.0, 0.0], [0.0, 11.229, 0.0], [0.0, 0.0, 32.949]], "sites_fractional": [["Ge", 0.0247, 0.0461, 0.4317], ["Ge", 0.2517, 0.2548, 0.4167], ["Ge", 0.0259, 0.5077, 0.4197], ["Ge", 0.2223, 0.7482, 0.423], ["Ge", 0.5242, 0.9998, 0.4255], ["Ge", 0.733, 0.2211, 0.4312], ["Ge", 0.5117, 0.5369, 0.4343], ["Ge", 0.7324, 0.7485, 0.4253], ["Ge", 0.3795, 0.1141, 0.3834], ["Ge", 0.374, 0.63, 0.3847], ["Ge", 0.8703, 0.1246, 0.384], ["Ge", 0.8679, 0.6216, 0.3854], ["Si", 0.1345, 0.3807, 0.3748], ["Si", 0.1181, 0.8934, 0.3844], ["Si", 0.6209, 0.3774, 0.392], ["Si", 0.6311, 0.8772, 0.3783], ["Si", 0.2497, 0.9985, 0.3412], ["Si", 0.2572, 0.5078, 0.3392], ["Si", 0.7539, 0.0004, 0.3398], ["Si", 0.7446, 0.4937, 0.3443], ["Ge", 0.9984, 0.251, 0.3407], ["Ge", 0.997, 0.7539, 0.3434], ["Ge", 0.503, 0.2538, 0.3442], ["Ge", 0.4996, 0.7527, 0.3407], ["Ge", 0.1264, 0.1236, 0.2982], ["Ge", 0.3736, 0.3764, 0.2982], ["Ge", 0.1264, 0.6236, 0.2982], ["Ge", 0.3736, 0.8764, 0.2982], ["Ge", 0.6264, 0.1236, 0.2982], ["Ge", 0.8736, 0.3764, 0.2982], ["Ge", 0.6264, 0.6236, 0.2982], ["Ge", 0.8736, 0.8764, 0.2982], ["Ge", 0.0014, 0.9986, 0.2546], ["Ge", 0.2486, 0.2514, 0.2546], ["Ge", 0.0014, 0.4986, 0.2546], ["Ge", 0.2486, 0.7514, 0.2546], ["Ge", 0.5014, 0.9986, 0.2546], ["Ge", 0.7486, 0.2514, 0.2546], ["Ge", 0.5014, 0.4986, 0.2546], ["Ge", 0.7486, 0.7514, 0.2546], ["Ge", 0.3736, 0.1236, 0.2121], ["Ge", 0.3736, 0.6236, 0.2121], ["Ge", 0.8736, 0.1236, 0.2121], ["Ge", 0.8736, 0.6236, 0.2121], ["Si", 0.1264, 0.3764, 0.212], ["Si", 0.1264, 0.8764, 0.212], ["Si", 0.6264, 0.3764, 0.212], ["Si", 0.6264, 0.8764, 0.212], ["Si", 0.2486, 0.9986, 0.1704], ["Si", 0.2486, 0.4986, 0.1704], ["Si", 0.7486, 0.9986, 0.1704], ["Si", 0.7486, 0.4986, 0.1704], ["Ge", 0.0014, 0.2514, 0.1704], ["Ge", 0.0014, 0.7514, 0.1704], ["Ge", 0.5014, 0.2514, 0.1704], ["Ge", 0.5014, 0.7514, 0.1704], ["Ge", 0.1264, 0.1236, 0.1278], ["Ge", 0.3736, 0.3764, 0.1278], ["Ge", 0.1264, 0.6236, 0.1278], ["Ge", 0.3736, 0.8764, 0.1278], ["Ge", 0.6264, 0.1236, 0.1278], ["Ge", 0.8736, 0.3764, 0.1278], ["Ge", 0.6264, 0.6236, 0.1278], ["Ge", 0.8736, 0.8764, 0.1278], ["Ge", 0.0054, 0.9997, 0.0823], ["Ge", 0.2494, 0.248, 0.0831], ["Ge", 0.0059, 0.4977, 0.0848], ["Ge", 0.2499, 0.7497, 0.0829], ["Ge", 0.497, 0.0074, 0.0843], ["Ge", 0.751, 0.2481, 0.0823], ["Ge", 0.5063, 0.4997, 0.0837], ["Ge", 0.7484, 0.7513, 0.0841], ["Ge", 0.3705, 0.1236, 0.0377], ["Ge", 0.3801, 0.6241, 0.041], ["Ge", 0.8825, 0.1262, 0.038], ["Ge", 0.8776, 0.6196, 0.0436], ["Si", 0.1356, 0.3815, 0.0419], ["Si", 0.1359, 0.8805, 0.039], ["Si", 0.634, 0.3814, 0.0403], ["Si", 0.6324, 0.8937, 0.0448], ["Si", 0.2676, 0.9837, 0.9931], ["Si", 0.2772, 0.4809, 0.0005], ["Si", 0.7749, 0.9824, 0.9991], ["Si", 0.7775, 0.483, 0.9995], ["Ge", 0.9922, 0.2808, 0.998], ["Ge", 0.9892, 0.7633, 0.0017], ["Ge", 0.4847, 0.2777, 0.9998], ["Ge", 0.4928, 0.7831, 0.0049], ["O", 0.1906, 0.4075, 0.8063], ["O", 0.3211, 0.7383, 0.8939], ["O", 0.0888, 0.0331, 0.577], ["Y", 0.0186, 0.8991, 0.8254], ["Y", 0.6691, 0.3793, 0.6722], ["O", 0.8553, 0.8594, 0.9927], ["O", 0.3974, 0.7344, 0.7269], ["O", 0.6947, 0.3437, 0.6062], ["O", 0.8561, 0.9768, 0.8501], ["O", 0.8372, 0.4903, 0.8204], ["Y", 0.5349, 0.8773, 0.7521], ["Y", 0.0752, 0.6166, 0.508], ["O", 0.5134, 0.4758, 0.6474], ["O", 0.3358, 0.334, 0.4514], ["Y", 0.0465, 0.6167, 0.6636], ["Y", 0.4105, 0.7553, 0.5096], ["Y", 0.7565, 0.7384, 0.9437], ["O", 0.8999, 0.691, 0.7083], ["Y", 0.1557, 0.2258, 0.5902], ["O", 0.6875, 0.1138, 0.5432], ["O", 0.5675, 0.7673, 0.9575], ["O", 0.3055, 0.8637, 0.5535], ["O", 0.7737, 0.7176, 0.8815], ["O", 0.779, 0.8293, 0.4667], ["Y", 0.7533, 0.6738, 0.6615], ["Y", 0.4489, 0.8709, 0.9138], ["Y", 0.1488, 0.9284, 0.5211], ["O", 0.0397, 0.2572, 0.9468], ["O", 0.4868, 0.3569, 0.5531], ["O", 0.0419, 0.7838, 0.5379], ["Y", 0.463, 0.2601, 0.7457], ["Y", 0.2068, 0.527, 0.7569], ["Y", 0.6672, 0.9412, 0.5087], ["O", 0.2454, 0.5715, 0.5336], ["Y", 0.8705, 0.7335, 0.5694], ["Y", 0.8239, 0.0898, 0.7645], ["O", 0.1669, 0.0237, 0.8337], ["Y", 0.2964, 0.7502, 0.8274], ["O", 0.623, 0.6473, 0.4444], ["O", 0.2546, 0.4422, 0.6055], ["O", 0.6242, 0.8119, 0.6482], ["Ge", 0.2563, 0.8067, 0.7266], ["O", 0.7388, 0.0173, 0.9537], ["O", 0.8867, 0.7483, 0.804], ["Y", 0.4609, 0.8537, 0.6026], ["O", 0.3779, 0.8882, 0.9812], ["O", 0.6414, 0.7192, 0.7762], ["Y", 0.9216, 0.6247, 0.857], ["O", 0.1123, 0.6364, 0.4375], ["O", 0.3739, 0.3841, 0.9841], ["O", 0.3815, 0.4416, 0.7317], ["O", 0.7918, 0.952, 0.7138], ["O", 0.3455, 0.2744, 0.8881], ["O", 0.8145, 0.0888, 0.627], ["O", 0.9313, 0.7582, 0.6313], ["Y", 0.7168, 0.838, 0.8301], ["O", 0.9948, 0.4833, 0.7543], ["O", 0.125, 0.1761, 0.4396], ["O", 0.4907, 0.9108, 0.4681], ["Y", 0.5629, 0.5102, 0.5875], ["Y", 0.0093, 0.3491, 0.704], ["O", 0.7322, 0.5596, 0.962], ["Y", 0.1345, 0.8788, 0.6215], ["O", 0.1624, 0.4714, 0.6909], ["Y", 0.5709, 0.2027, 0.583], ["O", 0.095, 0.7272, 0.8561], ["O", 0.8324, 0.2577, 0.4692], ["O", 0.813, 0.2452, 0.8022], ["Y", 0.8268, 0.6035, 0.7612], ["O", 0.1823, 0.7397, 0.7692], ["Y", 0.5133, 0.5705, 0.7559], ["O", 0.9964, 0.9853, 0.7669], ["O", 0.9953, 0.7262, 0.9491], ["O", 0.8148, 0.9049, 0.5502], ["O", 0.6104, 0.9336, 0.8782], ["O", 0.2137, 0.5513, 0.9652], ["O", 0.0241, 0.0041, 0.6674], ["O", 0.2728, 0.9605, 0.7312], ["Y", 0.3415, 0.3795, 0.6656], ["O", 0.3757, 0.1912, 0.8013], ["O", 0.5234, 0.0412, 0.6191], ["O", 0.6352, 0.0988, 0.4492], ["Y", 0.3396, 0.3962, 0.5131], ["Y", 0.7513, 0.0855, 0.892], ["Ge", 0.4969, 0.283, 0.9021], ["Y", 0.6664, 0.9941, 0.6644], ["O", 0.0231, 0.4503, 0.4697], ["O", 0.3761, 0.0249, 0.8871], ["O", 0.5523, 0.3951, 0.7908], ["O", 0.0479, 0.2317, 0.7567], ["O", 0.4287, 0.8791, 0.808], ["O", 0.7387, 0.5944, 0.5992], ["Y", 0.9662, 0.8726, 0.7143], ["Y", 0.1529, 0.6542, 0.9163], ["O", 0.0635, 0.255, 0.8661], ["O", 0.85, 0.2043, 0.7007], ["O", 0.9555, 0.265, 0.5584], ["O", 0.0103, 0.4857, 0.8968], ["O", 0.4147, 0.6472, 0.5842], ["Y", 0.1972, 0.1106, 0.7693], ["Y", 0.3726, 0.3911, 0.8299], ["O", 0.9034, 0.4747, 0.6567], ["O", 0.875, 0.3838, 0.9858], ["O", 0.6515, 0.9994, 0.7918], ["O", 0.5393, 0.2353, 0.9507], ["Y", 0.2106, 0.1242, 0.8911], ["Ge", 0.2682, 0.5873, 0.5874], ["Y", 0.4857, 0.0509, 0.8345], ["O", 0.0066, 0.0422, 0.4857], ["O", 0.5264, 0.0226, 0.7098], ["Y", 0.6984, 0.3603, 0.838], ["O", 0.5573, 0.8228, 0.5445], ["O", 0.5326, 0.2578, 0.684], ["O", 0.2977, 0.2067, 0.717], ["Ge", 0.9776, 0.3307, 0.9029], ["O", 0.1667, 0.6778, 0.6124], ["O", 0.0223, 0.2444, 0.6433], ["Y", 0.9967, 0.3451, 0.8064], ["Y", 0.8735, 0.4211, 0.5923], ["Y", 0.0159, 0.2682, 0.4946], ["O", 0.6863, 0.5395, 0.7136], ["O", 0.24, 0.7989, 0.4737], ["Y", 0.3706, 0.0745, 0.6716], ["O", 0.2062, 0.0355, 0.9536], ["O", 0.3132, 0.2144, 0.6281], ["O", 0.1424, 0.7797, 0.6897], ["O", 0.3088, 0.9138, 0.6409], ["O", 0.5951, 0.1929, 0.8699], ["Ge", 0.9295, 0.1275, 0.6608], ["O", 0.946, 0.5537, 0.551], ["O", 0.5327, 0.4168, 0.8779], ["Y", 0.8725, 0.0792, 0.5634], ["O", 0.8291, 0.286, 0.8927], ["O", 0.3674, 0.5824, 0.8046], ["O", 0.1921, 0.2762, 0.5277], ["O", 0.4427, 0.5535, 0.4826]]}, "structure_after_r2scan": {"lattice_angstrom": [[11.229, 0.0, 0.0], [0.0, 11.229, 0.0], [0.0, 0.0, 32.949]], "sites_fractional": [["Ge", 0.0312, 0.0393, 0.427], ["Ge", 0.248, 0.2509, 0.4131], ["Ge", 0.0234, 0.4994, 0.4204], ["Ge", 0.2161, 0.7398, 0.4233], ["Ge", 0.5193, 0.9921, 0.4243], ["Ge", 0.7293, 0.2101, 0.4357], ["Ge", 0.5048, 0.5311, 0.4343], ["Ge", 0.7283, 0.7411, 0.4295], ["Ge", 0.3773, 0.109, 0.3826], ["Ge", 0.3704, 0.6256, 0.385], ["Ge", 0.8673, 0.1221, 0.3853], ["Ge", 0.8645, 0.6158, 0.3878], ["Si", 0.1318, 0.3795, 0.3736], ["Si", 0.1212, 0.886, 0.3827], ["Si", 0.62, 0.3721, 0.3949], ["Si", 0.6338, 0.8705, 0.38], ["Si", 0.2493, 0.9956, 0.3398], ["Si", 0.255, 0.5066, 0.3383], ["Si", 0.7516, 0.9981, 0.3402], ["Si", 0.7421, 0.4913, 0.3449], ["Ge", 0.9949, 0.2484, 0.3404], ["Ge", 0.9937, 0.749, 0.3435], ["Ge", 0.5032, 0.2519, 0.3445], ["Ge", 0.4987, 0.7508, 0.341], ["Ge", 0.1264, 0.1236, 0.2982], ["Ge", 0.3736, 0.3764, 0.2982], ["Ge", 0.1264, 0.6236, 0.2982], ["Ge", 0.3736, 0.8764, 0.2982], ["Ge", 0.6264, 0.1236, 0.2982], ["Ge", 0.8736, 0.3764, 0.2982], ["Ge", 0.6264, 0.6236, 0.2982], ["Ge", 0.8736, 0.8764, 0.2982], ["Ge", 0.0014, 0.9986, 0.2546], ["Ge", 0.2486, 0.2514, 0.2546], ["Ge", 0.0014, 0.4986, 0.2546], ["Ge", 0.2486, 0.7514, 0.2546], ["Ge", 0.5014, 0.9986, 0.2546], ["Ge", 0.7486, 0.2514, 0.2546], ["Ge", 0.5014, 0.4986, 0.2546], ["Ge", 0.7486, 0.7514, 0.2546], ["Ge", 0.3736, 0.1236, 0.2121], ["Ge", 0.3736, 0.6236, 0.2121], ["Ge", 0.8736, 0.1236, 0.2121], ["Ge", 0.8736, 0.6236, 0.2121], ["Si", 0.1264, 0.3764, 0.212], ["Si", 0.1264, 0.8764, 0.212], ["Si", 0.6264, 0.3764, 0.212], ["Si", 0.6264, 0.8764, 0.212], ["Si", 0.2486, 0.9986, 0.1704], ["Si", 0.2486, 0.4986, 0.1704], ["Si", 0.7486, 0.9986, 0.1704], ["Si", 0.7486, 0.4986, 0.1704], ["Ge", 0.0014, 0.2514, 0.1704], ["Ge", 0.0014, 0.7514, 0.1704], ["Ge", 0.5014, 0.2514, 0.1704], ["Ge", 0.5014, 0.7514, 0.1704], ["Ge", 0.1264, 0.1236, 0.1278], ["Ge", 0.3736, 0.3764, 0.1278], ["Ge", 0.1264, 0.6236, 0.1278], ["Ge", 0.3736, 0.8764, 0.1278], ["Ge", 0.6264, 0.1236, 0.1278], ["Ge", 0.8736, 0.3764, 0.1278], ["Ge", 0.6264, 0.6236, 0.1278], ["Ge", 0.8736, 0.8764, 0.1278], ["Ge", 0.0038, 0.9991, 0.0821], ["Ge", 0.2497, 0.2461, 0.0832], ["Ge", 0.0062, 0.4964, 0.0854], ["Ge", 0.2495, 0.7495, 0.0833], ["Ge", 0.4978, 0.0058, 0.0841], ["Ge", 0.7494, 0.2477, 0.0821], ["Ge", 0.5051, 0.4992, 0.0838], ["Ge", 0.7493, 0.7508, 0.0843], ["Ge", 0.3696, 0.12, 0.0368], ["Ge", 0.3765, 0.6217, 0.0409], ["Ge", 0.8776, 0.1227, 0.037], ["Ge", 0.8773, 0.6174, 0.0442], ["Si", 0.1321, 0.3775, 0.0422], ["Si", 0.1331, 0.8771, 0.0387], ["Si", 0.6311, 0.3799, 0.0396], ["Si", 0.6308, 0.8892, 0.044], ["Si", 0.2661, 0.9774, 0.993], ["Si", 0.273, 0.477, 0.0011], ["Si", 0.7737, 0.974, 0.9979], ["Si", 0.7759, 0.4835, 0.0002], ["Ge", 0.9868, 0.279, 0.9986], ["Ge", 0.9888, 0.7569, 0.0011], ["Ge", 0.4823, 0.2744, 0.9988], ["Ge", 0.4906, 0.7783, 0.0049], ["O", 0.1847, 0.3853, 0.8039], ["O", 0.3138, 0.7187, 0.8913], ["O", 0.1194, 0.0196, 0.5786], ["Y", 0.012, 0.8752, 0.8225], ["Y", 0.6805, 0.3696, 0.6638], ["O", 0.8557, 0.8523, 0.9925], ["O", 0.3862, 0.7179, 0.7242], ["O", 0.6991, 0.3103, 0.5959], ["O", 0.8491, 0.9525, 0.8477], ["O", 0.8279, 0.4678, 0.8183], ["Y", 0.5342, 0.8544, 0.7472], ["Y", 0.0578, 0.6214, 0.5083], ["O", 0.4976, 0.4008, 0.6384], ["O", 0.3313, 0.3292, 0.448], ["Y", 0.0247, 0.5914, 0.6622], ["Y", 0.4121, 0.748, 0.5052], ["Y", 0.7511, 0.7384, 0.9415], ["O", 0.8859, 0.6665, 0.7057], ["Y", 0.1469, 0.2113, 0.5878], ["O", 0.6142, 0.1012, 0.5479], ["O", 0.5617, 0.7584, 0.9571], ["O", 0.3132, 0.8485, 0.55], ["O", 0.77, 0.6999, 0.8802], ["O", 0.7715, 0.8121, 0.4738], ["Y", 0.7324, 0.6779, 0.6606], ["Y", 0.4396, 0.8512, 0.9123], ["Y", 0.1527, 0.9282, 0.5215], ["O", 0.0302, 0.2474, 0.9475], ["O", 0.4592, 0.3511, 0.5508], ["O", 0.0365, 0.7887, 0.5431], ["Y", 0.4717, 0.2245, 0.7383], ["Y", 0.1976, 0.5058, 0.7545], ["Y", 0.6483, 0.9398, 0.5101], ["O", 0.2211, 0.5527, 0.5333], ["Y", 0.8508, 0.7576, 0.5642], ["Y", 0.815, 0.0637, 0.7636], ["O", 0.1578, 0.0064, 0.83], ["Y", 0.2939, 0.7255, 0.8243], ["O", 0.606, 0.6501, 0.446], ["O", 0.2262, 0.4181, 0.6046], ["O", 0.6014, 0.8131, 0.6521], ["Ge", 0.242, 0.7835, 0.7239], ["O", 0.7381, 0.0001, 0.9514], ["O", 0.8774, 0.7237, 0.8015], ["Y", 0.4519, 0.8384, 0.6025], ["O", 0.3744, 0.8801, 0.9809], ["O", 0.6345, 0.6932, 0.7739], ["Y", 0.9128, 0.6026, 0.8548], ["O", 0.1044, 0.6306, 0.4386], ["O", 0.3702, 0.3805, 0.9849], ["O", 0.3755, 0.4197, 0.7266], ["O", 0.7661, 0.921, 0.7135], ["O", 0.3407, 0.2514, 0.8835], ["O", 0.8055, 0.077, 0.6281], ["O", 0.9069, 0.7414, 0.6276], ["Y", 0.7088, 0.8134, 0.828], ["O", 0.983, 0.458, 0.7527], ["O", 0.1144, 0.1804, 0.4343], ["O", 0.4816, 0.9052, 0.4673], ["Y", 0.5391, 0.4961, 0.584], ["Y", 0.001, 0.3197, 0.7038], ["O", 0.7323, 0.5625, 0.9631], ["Y", 0.1155, 0.8526, 0.6167], ["O", 0.147, 0.451, 0.6898], ["Y", 0.5089, 0.2036, 0.5914], ["O", 0.0861, 0.7061, 0.8539], ["O", 0.8125, 0.2258, 0.4803], ["O", 0.809, 0.2195, 0.8013], ["Y", 0.8142, 0.5798, 0.7588], ["O", 0.1755, 0.717, 0.7684], ["Y", 0.5055, 0.5452, 0.7517], ["O", 0.981, 0.9583, 0.7645], ["O", 0.9979, 0.7198, 0.9488], ["O", 0.807, 0.941, 0.5489], ["O", 0.6033, 0.9108, 0.8767], ["O", 0.2081, 0.5427, 0.9649], ["O", 0.0128, 0.9679, 0.6635], ["O", 0.2456, 0.939, 0.7272], ["Y", 0.3128, 0.3569, 0.6645], ["O", 0.3761, 0.1669, 0.7952], ["O", 0.4973, 0.0253, 0.6243], ["O", 0.6277, 0.0888, 0.4497], ["Y", 0.3194, 0.3866, 0.5093], ["Y", 0.7453, 0.065, 0.8887], ["Ge", 0.4905, 0.265, 0.8989], ["Y", 0.6462, 0.0121, 0.6684], ["O", 0.0165, 0.4385, 0.4701], ["O", 0.3665, 0.0001, 0.883], ["O", 0.5488, 0.3687, 0.7856], ["O", 0.052, 0.211, 0.7571], ["O", 0.4244, 0.8542, 0.8036], ["O", 0.7088, 0.5682, 0.606], ["Y", 0.95, 0.8488, 0.712], ["Y", 0.1456, 0.636, 0.9141], ["O", 0.057, 0.2348, 0.8661], ["O", 0.8657, 0.1628, 0.7028], ["O", 0.9486, 0.2664, 0.5583], ["O", 0.0036, 0.4664, 0.8947], ["O", 0.3916, 0.6231, 0.5895], ["Y", 0.1971, 0.0901, 0.7681], ["Y", 0.3699, 0.3639, 0.8238], ["O", 0.892, 0.4372, 0.6529], ["O", 0.8713, 0.383, 0.986], ["O", 0.6434, 0.9752, 0.7903], ["O", 0.5299, 0.229, 0.9489], ["Y", 0.2054, 0.1039, 0.8886], ["Ge", 0.2458, 0.5633, 0.5867], ["Y", 0.4798, 0.0255, 0.8309], ["O", 0.0226, 0.0271, 0.4802], ["O", 0.4933, 0.0169, 0.7136], ["Y", 0.691, 0.3374, 0.8344], ["O", 0.5619, 0.7975, 0.5449], ["O", 0.6065, 0.2141, 0.6887], ["O", 0.2979, 0.1931, 0.7098], ["Ge", 0.9699, 0.3121, 0.9023], ["O", 0.1379, 0.6498, 0.6099], ["O", 0.0358, 0.2101, 0.6458], ["Y", 0.9913, 0.3217, 0.8057], ["Y", 0.8563, 0.4285, 0.5859], ["Y", 0.0104, 0.2506, 0.4935], ["O", 0.6704, 0.5252, 0.7077], ["O", 0.2334, 0.7893, 0.474], ["Y", 0.3406, 0.0403, 0.6687], ["O", 0.207, 0.0264, 0.9525], ["O", 0.3185, 0.1948, 0.6231], ["O", 0.1255, 0.7472, 0.6893], ["O", 0.2917, 0.8755, 0.6392], ["O", 0.5868, 0.17, 0.868], ["Ge", 0.9311, 0.0994, 0.6586], ["O", 0.9076, 0.5732, 0.5447], ["O", 0.5261, 0.396, 0.873], ["Y", 0.7977, 0.1287, 0.5639], ["O", 0.8224, 0.2659, 0.8912], ["O", 0.3615, 0.5569, 0.8008], ["O", 0.1831, 0.2535, 0.5243], ["O", 0.4318, 0.5442, 0.4823]]}, "definitions": "The barrier for holes is the channel's valence edge less the insulator's, and that for electrons is the insulator's conduction edge less the channel's. By our own rule, the glass's valence edge passes over one filled level for every 20 anions, which in oxides usually puts it 0.2 to 0.7 eV under the highest, and with nitrogen can put it further. Its conduction edge passes over up to as many empty levels that are spread over fewer than ten atoms.", "run_times": ["r²SCAN and HSE06 on the channel's crystal in our DFT code (8 atoms): 227 s on 16 vCPUs (AMD EPYC).", "melt, quench and vibrations of the glass with PET-MAD, 6 runs (102 atoms): 1,871 to 2,414 s each on 4 vCPUs (AMD EPYC).", "r²SCAN relaxation of the glass in our DFT code, 6 runs (102 atoms): 98 to 624 s each on 16 vCPUs (AMD EPYC, Intel Xeon).", "levels of the glass in our DFT code, once with HSE06 and twice with dielectric-dependent PBE0, 6 runs (102 atoms): 243 to 531 s each on 16 vCPUs (AMD EPYC, Intel Xeon).", "melt and quench of the insulator on the channel with PET-MAD, 10 runs (224 atoms): 868 to 2,345 s each on 16 vCPUs (AMD EPYC).", "r²SCAN relaxation of the stack in our DFT code, 10 runs (224 atoms): 247 to 515 s each on 16 vCPUs (AMD EPYC, Intel Xeon)."]}